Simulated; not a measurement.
{"formula": "SrLaGa3", "space_group": "Cmcm", "property": "electric field gradients and quadrupole couplings", "method": {"name": "r²SCAN", "program": "dft", "known_error": "In our tests on 74 crystals, 83 quadrupole couplings of various elements lay typically 10% from the measured ones, and within 25% four times in five, though small ones can be far off."}, "notes": ["The gradients are for atoms at rest. Vzz is the tensor's principal value of largest size. A coupling is the size of eQVzz/h, for the isotope's tabulated quadrupole moment Q (Stone, IAEA, INDC(NDS)-0833, 2021). A site's number counts its element's sites in the structure's order."], "caution": "Some of these results are doubtful; see the notes after them.", "structure": {"cell": {"a": 4.526, "b": 27.284, "c": 4.322}, "sites": [["Sr", "4c", 0, 0.201, 0.25], ["La", "4c", 0, 0.9323, 0.25], ["Ga", "4c", 0, 0.3371, 0.25], ["Ga", "4c", 0, 0.523, 0.25], ["Ga", "4c", 0, 0.6138, 0.25]], "relaxed_in": "r²SCAN", "starting_structure": "a calculated one from the Alexandria database"}, "values": {"sites": {"Sr": {"Vzz_1e21_V_per_m2": 0.79, "asymmetry": 0.49, "isotope": "87Sr", "quadrupole_coupling_size_MHz": 5.84, "highest_NQR_line_MHz": 0.954}, "La": {"Vzz_1e21_V_per_m2": -2.23, "asymmetry": 0.52, "isotope": "139La", "quadrupole_coupling_size_MHz": 11.1, "highest_NQR_line_MHz": 2.31}, "Ga1": {"Vzz_1e21_V_per_m2": 3.12, "asymmetry": 0.38, "Vzz_axis": "along a", "isotope": "69Ga", "quadrupole_coupling_size_MHz": 12.9, "highest_NQR_line_MHz": 6.61}, "Ga2": {"Vzz_1e21_V_per_m2": -0.45, "asymmetry": 0.54, "Vzz_axis": "along b (towards a neighbouring Ga)", "isotope": "69Ga", "quadrupole_coupling_size_MHz": 1.85, "highest_NQR_line_MHz": 0.969}, "Ga3": {"Vzz_1e21_V_per_m2": 1.68, "asymmetry": 0.95, "Vzz_axis": "along a", "isotope": "69Ga", "quadrupole_coupling_size_MHz": 6.95, "highest_NQR_line_MHz": 3.96}}}, "ground_state": {"method": "r²SCAN", "program": "dft", "energy_above_hull_meV_per_atom": 11, "magnetic_order": "none"}, "notes_on_the_results": {"notes": ["At Ga2, a coarser mesh of k-points changes the gradient by 10%.", "By Löwdin's projections, Ga1's p orbital along the axis of Vzz holds 0.80 electrons, and the two across it 0.81 each on average; Ga2's p orbital along the axis of Vzz holds 0.76 electrons, and the two across it 0.80 each on average; Ga3's p orbital along the axis of Vzz holds 0.83 electrons, and the two across it 0.75 each on average. These counts move charge from anions to cations, so they compare only between sites with like neighbours, and to about 0.03 electron. In our tests an imbalance of under 0.2 electron followed the gradient poorly.", "At Sr and La, a coarser mesh of k-points may change the gradient by up to a quarter, or by 0.04 × 10²¹ V/m² where it is small.", "Where the asymmetry is near 1, Vzz's sign and axis say little."]}, "run_times": {"this_property": ["r²SCAN single point with electric field gradients, 2 runs (10 atoms): 20 s (720 k-points) and 31 s (1,568 k-points) on 16 vCPUs (AMD EPYC).", "r²SCAN single point (10 atoms, 336 k-points): 84 s on 4 vCPUs (AMD EPYC).", "Together these used 19 vCPU-minutes."]}}